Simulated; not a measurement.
{"formula": "GeNb2O6", "space_group": "C2/c", "property": "orbital make-up of the electronic states", "method": {"name": "r²SCAN, with Löwdin's projections of the states", "program": "our DFT code", "known_error": "In our tests on 61 crystals, our DFT code and VASP agreed within 0.05 eV on a centre and 1 point on a share nine times in ten, but another choice of orbitals often changes a share by 10 to 60% of itself, and typically moves a centre by 0.1 eV, or by 0.3 for an early metal's d and 0.7 for a metal's p."}, "notes": ["Our DFT code projects the states on free atoms' orbitals, made orthogonal by Löwdin's method, and our own script averages over energy, so counts and shares are approximate.", "A shell's centre is the mean energy of the middle 80% of its filled states, over all its element's atoms, and its marks are the means around their 10% and 90% points. Its count includes its share of the bonds, so a formally empty shell has one too.", "What a shell has below the lowest energy that is counted, as in the 2s bands of N, O and F, is left out, so its count can be short.", "Energies are from the valence-band top, and states are counted down to −12 eV, or −17 for Ge 4s. A shell may have gaps between its marks, so its centre is a mean and needn't be a level. Weight in a distant band can pull a mark far out, and the centre too.", "The shares of the highest filled and the lowest empty state are means over any states that are degenerate with them. Those within 0.3 eV can differ, since a flatter band nearby can outweigh that state.", "The rest of the states lies in shells that aren't named, such as most elements' outer s, or in no orbital, as between the atoms. Most metals' empty p shells aren't projected on, so their neighbours' counts and shares take in part of that weight.", "The remaining notes are on the crystal's structure and ground state.", "The gap in r²SCAN is typically 20 to 30% too narrow, by our tests."], "caution": "The crystal's structure or ground state is in some doubt; see the notes after the results.", "values": {"filled_shells": {"Ge 4s": {"electrons_per_atom": 1.6, "centre_eV": -4.26, "lower_mark_eV": -8.1, "upper_mark_eV": -0.2}, "Ge 4p": {"electrons_per_atom": 1.1, "centre_eV": -3.23, "lower_mark_eV": -5.8, "upper_mark_eV": -0.3}, "Nb 4d": {"electrons_per_atom": 2.5, "centre_eV": -4.72, "lower_mark_eV": -6.3, "upper_mark_eV": -2.5}, "O 2p": {"electrons_per_atom": 4.8, "centre_eV": -3.54, "lower_mark_eV": -6.0, "upper_mark_eV": -1.7}}, "shares_within_0.3_eV_of_the_valence_band_top_percent": {"O 2p": 40, "Ge 4s": 31, "Ge 4p": 18, "Nb 4d": 9, "the rest": 2}, "shares_within_0.3_eV_of_the_conduction_band_bottom_percent": {"Nb 4d": 80, "O 2p": 12, "Ge 4p": 4, "the rest": 3}, "shares_of_the_highest_filled_state_percent": {"O 2p": 39, "Ge 4s": 35, "Ge 4p": 18, "Nb 4d": 7, "the rest": 1}, "shares_of_the_lowest_empty_state_percent": {"Nb 4d": 83, "O 2p": 11, "Ge 4p": 3, "the rest": 3}}, "structure": {"cell": {"a": 16.8, "b": 4.887, "c": 5.552, "beta": 90.51}, "sites": [["Ge", "4e", 0, 0.1832, 0.25], ["Nb", "8f", 0.1682, 0.2432, 0.6785], ["O", "8f", 0.0685, 0.0801, 0.6006], ["O", "8f", 0.142, 0.4567, 0.9356], ["O", "8f", 0.2183, 0.0633, 0.3496]], "relaxed_in": "r²SCAN", "starting_structure": "a calculated one from the Open Quantum Materials Database"}, "ground_state": {"method": "r²SCAN", "program": "our DFT code", "energy_above_hull_meV_per_atom": 23, "magnetic_order": "none"}, "notes_on_the_results": {"notes": ["The remaining notes are on the crystal's structure and ground state.", "Another structure of this formula, one built by analogy with a form of SnNb₂O₆, in space group Cc, lies 6 meV per atom below the crystal."]}, "run_times": {"this_property": ["Our DFT code, r²SCAN single point with density of states (18 atoms, 180 k-points, 1,440-point k-mesh for the density of states): 41 s on 16 vCPUs (AMD EPYC)."]}}